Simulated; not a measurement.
{"formula": "C18H6F6N2O4", "space_group": "P2_1/c", "property": "point defect", "of": {"defect": "Cl on F's site", "site": ["F", "4e", 0.3348, 0.0179, 0.7242]}, "method": {"name": "HSE06 supercell at one k-point, with the atoms held where r²SCAN+rVV10 left them after a search in PBEsol, and corrected for its size", "program": "VASP 6.6.1, with our DFT code for the band gap and the permittivities, and pydefect 0.10.1 for the correction"}, "notes": ["Charges from +2 to −2 were calculated, in a supercell of 144 atoms whose images lie 9.6 Å apart. There, at one mean-value k-point, away from Γ, VASP relaxed 17 defect structures with PBEsol, and then, with r²SCAN+rVV10, the best at each charge that the defect held. A relaxation stops, often at its first step in the second functional, once it is predicted to gain under 4 meV more in the first or 8 meV in the second, and that gain is counted. One that runs out of steps may have up to 50 meV left. The size correction (after Kumagai and Oba) uses a static permittivity of 3.0 to 4.2 by axis. Of three sites it is on the one that is lowest at a charge of 0, by 0.04 and 0.09 eV in PBEsol. Its other charges were started only there, and on another site its levels may differ.", "VASP then ran HSE06 on one of the defect's structures and on the perfect cell, with the atoms held. Those are the states that were stable in r²SCAN or might become so, and the hybrid hasn't tested any other charge. The valence-band top is the perfect cell's highest level, moved by r²SCAN's step from its k-point to the true top, and the gap of 3.4 eV is HSE06's by our DFT code.", "An electron that might trap itself beside it wasn't sought. Only the nearest neighbours are listed, so longer bonds may be left out.", "The remaining notes are on the crystal's structure and ground state.", "In a crystal of molecules, the gap in r²SCAN+rVV10 was typically 35 to 45% narrower than by G₀W₀ in our tests."], "caution": "Some of these results are doubtful; see the notes after them.", "structure": {"cell": {"a": 10.365, "b": 4.792, "c": 17.428, "beta": 121.24}, "sites": [["C", "4e", 0.0127, 0.2657, 0.424], ["C", "4e", 0.0526, 0.0513, 0.4866], ["C", "4e", 0.069, 0.5803, 0.3338], ["C", "4e", 0.1128, 0.1434, 0.8987], ["C", "4e", 0.1974, 0.5666, 0.0228], ["C", "4e", 0.256, 0.2344, 0.4349], ["C", "4e", 0.2976, 0.0211, 0.498], ["C", "4e", 0.3082, -0.0113, 0.8496], ["C", "4e", 0.3981, 0.5942, 0.3067], ["H", "4e", 0.0963, 0.6328, 0.6074], ["H", "4e", 0.2331, 0.7328, 0.0715], ["H", "4e", 0.4079, 0.5756, 0.0268], ["O", "4e", 0.0476, 0.2072, 0.2032], ["O", "4e", 0.1799, 0.6586, 0.3147], ["N", "4e", 0.3535, 0.1842, 0.9071], ["F", "4e", 0.3348, 0.0179, 0.7242], ["F", "4e", 0.4004, 0.629, 0.7978], ["F", "4e", 0.4601, 0.4977, 0.6452]], "relaxed_in": "r²SCAN+rVV10", "starting_structure": "a measured one from the Crystallography Open Database"}, "values": {"host_band_gap_eV": 3.39, "stable_charges": [0], "transition_levels": []}, "ground_state": {"method": "r²SCAN+rVV10", "program": "our DFT code", "energy_above_hull_meV_per_atom": 259, "magnetic_order": "none"}, "notes_on_the_results": {"notes": ["The defect is neutral at every Fermi level, with no level found in the gap. No positive state was found to be stable in the gap. No negative state was found to be stable in the gap.", "Counting from the valence-band top, the study from r²SCAN+rVV10's energies, in the same gap, has no level in the gap.", "At a charge of 0, it has 1 C at 1.76 Å, where F had 1 C at 1.34 Å, and lies 0.3 Å off the site.", "HSE06 often makes so wide a gap too narrow, by a few tenths of an eV or, in the widest, by over 2 eV, so levels may lie further from one edge or both than is given, and one just inside the true gap may be missed.", "The remaining notes are on the crystal's structure and ground state.", "Its volume ends 8% smaller than in the measured structure from which it began. The calculation leaves out thermal and zero-point expansion."], "on_the_method": {"known_error": "This sort of defect wasn't checked systematically, but donors' levels deeper than 0.1 eV were 0.3 eV from measured ones on average, and anion vacancies' 0.5 eV."}}, "run_times": {"this_property": ["Our DFT code, r²SCAN single point, 2 runs (72 atoms): 10 s (16 k-points) and 55 s (48 k-points) on 16 vCPUs.", "Our DFT code, r²SCAN single point with band energies, 4 runs (72 atoms): from 10 s (30 k-points, bands at 4 k-points) to 24 s (16 k-points, bands at 42 k-points) on 16 vCPUs (AMD EPYC), summing to 59 s.", "Our DFT code, HSE06 single point with band energies (72 atoms, 18 k-points, bands at 3 k-points): 6.7 min on 32 vCPUs (Intel Xeon).", "Our DFT code, r²SCAN DFPT Γ-point phonons, permittivity and Born charges with their ground state (72 atoms, 24 k-points, further k-points of its own for the field's response): 10 min on 16 vCPUs (Intel Xeon).", "pydefect, finite-size charge corrections, 13 runs: 2 to 3 s each on 4 vCPUs (Intel Xeon), summing to 28 s.", "Its runs, timed or not, include those on the perfect crystal, and the semilocal search for the defect's structures."]}}